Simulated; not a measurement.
{"formula": "K4Ce3BiSe8", "space_group": "R-3m", "property": "electric field gradients and quadrupole couplings", "method": {"name": "r²SCAN+rVV10", "program": "dft", "known_error": "In our tests on 74 crystals, none a known magnet or with a U, 83 quadrupole couplings lay typically 10% from the measured ones, but small ones can be far off, and in four salts with nearly degenerate d orbitals Fe's Mössbauer splittings were mostly 1.6 to 3 times too large."}, "notes": ["The gradients are for atoms at rest. Vzz is the tensor's principal value of largest size. A coupling is the size of eQVzz/h, for the isotope's tabulated quadrupole moment Q (Stone, IAEA, INDC(NDS)-0833, 2021, and for Bi arXiv:2503.19488). A site's number counts its element's sites in the structure's order. The gradients are calculated with harder PAW data than usual, which can change the gradients at elements other than Bi by about a tenth.", "Spin–orbit coupling is left out, which can move the gradients at and beside Ce and Bi. In our tests it moved some heavy elements' by next to nothing, and Bi's in Bi₂Se₃ by over half.", "The gradients are those of the magnetic state, whose order, uneven filling of the orbitals or slight distortion can give a site a gradient or an asymmetry that the structure's symmetry forbids. Where it makes a site's atoms differ, the largest is given. An NQR line leaves out the hyperfine field of that order, which would split it.", "The remaining notes are on the crystal's structure and ground state.", "r²SCAN leaves the 4f electron of trivalent Ce at the Fermi level, which can make an insulator a metal. A partly filled 4f shell has several states in r²SCAN, and a calculation can end in one that is up to 0.1 eV per atom above the lowest.", "The ground state leaves out spin–orbit coupling, which may narrow or close its gap.", "r²SCAN+rVV10 can choose the wrong magnetic order, or give one to a crystal that really has none."], "caution": "The crystal's structure or ground state is in some doubt; see the notes after the results.", "values": {"sites": {"K1": {"Vzz_1e21_V_per_m2": -0.87, "asymmetry": 0.0, "isotope": "39K", "quadrupole_coupling_size_MHz": 1.27, "highest_NQR_line_MHz": 0.636}, "K2": {"Vzz_1e21_V_per_m2": -1.07, "asymmetry": 0.06, "isotope": "39K", "quadrupole_coupling_size_MHz": 1.57, "highest_NQR_line_MHz": 0.784}, "Ce": {"Vzz_1e21_V_per_m2": null}, "Bi": {"Vzz_1e21_V_per_m2": -6.37, "asymmetry": 0.0, "Vzz_axis": "along c", "isotope": "209Bi", "quadrupole_coupling_size_MHz": 65.0, "highest_NQR_line_MHz": 10.8}, "Se1": {"Vzz_1e21_V_per_m2": 0.64, "asymmetry": 0.02}, "Se2": {"Vzz_1e21_V_per_m2": 14.8, "asymmetry": 0.03}}}, "structure": {"cell": {"a": 8.686, "c": 22.659}, "sites": [["K", "3a", 0, 0, 0], ["K", "9e", 0.5, 0, 0], ["Ce", "9d", 0.5, 0, 0.5], ["Bi", "3b", 0, 0, 0.5], ["Se", "6c", 0, 0, 0.2381], ["Se", "18h", 0.1677, 0.8323, 0.0952]], "relaxed_in": "r²SCAN+rVV10", "starting_structure": "a calculated one from the Alexandria database"}, "ground_state": {"method": "r²SCAN+rVV10", "program": "dft", "energy_above_hull_meV_per_atom": 1, "magnetic_order": "ferrimagnetic", "kind_of_order_is_decided_in_this_method": false}, "notes_on_the_results": {"notes": ["In 10²¹ V/m², Vzz comes out as +3.5 (asymmetry 0.05) at Ce. That isn't given as a value, since the f shell may be partly filled, and this calculation can't be relied on for which of its orbitals are filled.", "By Löwdin's projections, Bi's p orbital along the axis of Vzz holds 0.76 electrons, and the two across it 0.72 each on average. These counts move charge from anions to cations, so they compare only between sites with like neighbours, and to about 0.03 electron. In our tests an imbalance of under 0.2 electron followed the gradient poorly.", "The remaining notes are on the crystal's structure and ground state.", "The magnetic order is undecided, since the lowest states are too close to rank with confidence.", "Beside the open 4f shell of trivalent Ce, the gap in r²SCAN+rVV10 usually opens at the 4f levels, and one of this size was typically a third of HSE06's in our tests."]}, "run_times": {"this_property": ["r²SCAN+rVV10 single point with electric field gradients (16 atoms, 108 k-points, spin-polarised, 800 eV cutoff): 6.9 min on 16 vCPUs (AMD EPYC).", "r²SCAN+rVV10 single point (16 atoms, 108 k-points, spin-polarised): 10 min on 16 vCPUs (Intel Xeon).", "Together these used 4.5 vCPU-hours."]}}